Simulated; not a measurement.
{"formula": "C8H13NO3", "space_group": "P-1", "property": "refractive index and optical absorption", "method": {"name": "r²SCAN+rVV10 by independent particles, moved to HSE06's gap, without excitons, local fields, phonons or spin–orbit coupling", "program": "dft", "known_error": "In our tests on three crystals of molecules or rare-gas atoms the refractive index was 6 to 9% too high, partly because their relaxed cells are denser than the measured ones."}, "notes": ["Local fields, which are strong in a molecule or a molecular ion, would lower the index most along its bonds, and can halve the birefringence, though they hardly changed a carbonate's.", "The onsets rest on HSE06's gap, which is too narrow in such crystals, and leave out excitons, which lower a real edge and so take back much of that error, or reverse it. In our two tests, that gap lay 0.3 and 0.4 eV above the measured edge of absorption.", "Coordinates of k are in the reciprocal axes of the conventional cell.", "The remaining notes are on the crystal's structure and ground state.", "In a crystal of molecules, the gap in r²SCAN+rVV10 was typically 35 to 45% narrower than by G₀W₀ in our tests."], "structure": {"cell": {"a": 4.968, "b": 8.446, "c": 10.596, "alpha": 111.2, "beta": 101.44, "gamma": 93.61}, "sites": [["C", "2i", 0.0677, 0.4416, 0.3197], ["C", "2i", 0.1452, 0.3915, 0.181], ["C", "2i", 0.2954, 0.1811, 0.686], ["C", "2i", 0.3116, -0.0106, 0.6242], ["C", "2i", 0.315, 0.243, 0.8432], ["C", "2i", 0.4039, 0.9951, 0.1453], ["C", "2i", 0.4218, 0.0508, 0.302], ["C", "2i", 0.4356, 0.8095, 0.0855], ["H", "2i", 0.1018, 0.2101, 0.6349], ["H", "2i", 0.1548, 0.503, 0.1513], ["H", "2i", 0.1342, 0.9164, 0.6356], ["H", "2i", 0.1312, 0.1818, 0.8599], ["H", "2i", 0.2045, 0.5845, 0.513], ["H", "2i", 0.2118, 0.0205, 0.091], ["H", "2i", 0.2431, 0.9829, 0.3169], ["H", "2i", 0.3, 0.9468, 0.5127], ["H", "2i", 0.3538, 0.3554, 0.1933], ["H", "2i", 0.3205, 0.3817, 0.8908], ["H", "2i", 0.4082, 0.1879, 0.3471], ["H", "2i", 0.4645, 0.2525, 0.6671], ["H", "2i", 0.4217, 0.9298, 0.867], ["O", "2i", 0.0349, 0.7497, 0.9238], ["O", "2i", 0.1428, 0.6248, 0.6643], ["O", "2i", 0.2538, 0.5611, 0.4205], ["N", "2i", 0.2687, 0.689, 0.9832]], "relaxed_in": "r²SCAN+rVV10", "starting_structure": "a measured one from the Crystallography Open Database"}, "values": {"refractive_index_at_long_wavelengths": 1.63, "electronic_permittivity": 2.64, "refractive_index_at_589_nm": 1.64, "refractive_index_at_589_nm_by_polarisation": {"at 22° from b": 1.58, "at 30° from c": 1.6, "at 52° from a": 1.75}, "birefringence_at_long_wavelengths": 0.156, "birefringence_at_589_nm": 0.171, "abbe_number": 52, "onset_of_direct_absorption_at_1_per_μm_eV": 5.71, "onset_above_band_gap_eV": 0.18, "onset_of_direct_absorption_at_10_per_μm_eV": 5.91, "direct_absorption_at_589_nm_per_μm": 0, "efficiency_of_an_ideal_solar_cell_0.5_μm_thick_by_direct_absorption_percent": 0.0}, "ground_state": {"method": "r²SCAN+rVV10", "program": "dft", "energy_above_hull_meV_per_atom": 205, "magnetic_order": "none"}, "notes_on_the_results": {"notes": ["Every transition is moved up by 1.19 eV, which makes the least direct gap 5.71 eV, as in HSE06. The band gap in HSE06 is 5.53 eV, and without phonons nothing is absorbed between the two.", "The transition across r²SCAN+rVV10's least direct gap, at a point near k = (−0.5, 0.31, 0.36), is weak: its Kane energy 2|p|²/m is 0.14 eV, as a mean over polarisations. The first transition at that point whose mean Kane energy is 1 eV or more lies 0.78 eV higher.", "Some polarisation reaches 1 per μm at 5.71 eV, and at 6.22 eV all of them do, a spread of 0.51 eV. The first polarisation lies at 47° from a and the last at 42° from a, 87° apart.", "Up to 13 eV, the mean ε₂, smoothed by 0.1 eV, has peaks of 0.84 at 6.0 eV, 2.3 at 6.4 eV and 1.6 at 8.5 eV.", "The remaining notes are on the crystal's structure and ground state.", "Its volume ends 6% smaller than in the measured structure from which it began. The calculation leaves out thermal and zero-point expansion."]}, "run_times": {"this_property": ["HSE06 single point with band energies (50 atoms, 16 k-points, bands at 5 k-points): 24 s on 16 vCPUs (AMD EPYC).", "r²SCAN+rVV10 single point with independent-particle optics (50 atoms, 54 k-points, 176 bands, k·p interpolation between the k-points): 34 s on 16 vCPUs (AMD EPYC).", "r²SCAN+rVV10 single point with independent-particle optics (50 atoms, 54 k-points, 1 k-point for the optics, 76 empty bands): 26 s on 16 vCPUs (AMD EPYC).", "Together these used 22 vCPU-minutes."]}}